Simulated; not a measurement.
{"formula": "Na2CaCoO4", "space_group": "I-4", "property": "magnetic ground state among collinear orders", "method": {"name": "r²SCAN+U (U = 2.3 eV on Co)", "program": "dft", "known_error": "On oxides and halides with a U in our tests, it told rightly whether a magnet has a net moment or is an antiferromagnet in 158 of 184, missed measured ordered moments by 0.3 μB on average, and gave an order to 10 of 11 that really have none. Its competing phases and elements may have used any of our builds. Put on one zero, their energies agreed within 0.13 meV per atom in nine of ten, but about one magnetic run in fifty ended in another state."}, "notes": ["The moments are spins alone, and a site's is that within a sphere whose radius is about 0.4 of its atom's shortest bond.", "In our tests on oxides, the gap in r²SCAN with a U missed measured ones by 0.5 eV on average, and was about as often too wide as too narrow."], "caution": "Some of these results are doubtful; see the notes after them.", "values": {"magnetic_order": "antiferromagnetic", "kind_of_order_is_decided_in_this_method": true, "net_moment_μB_per_formula_unit": 0.0, "site_moments_μB": {"Co": [2.15, -2.15], "O": [0.12, -0.12]}, "list_of_orders": [{"order": "the ground state's order (spins opposed in half of the Co–Co pairs at 5.12 Å, all at 5.58 Å and all at 6.53 Å)", "energy_meV_per_magnetic_atom": -15.6}, {"order": "spins opposed in half of the Co–Co pairs at 5.12 Å, all at 5.58 Å and none at 6.53 Å", "energy_meV_per_magnetic_atom": -15.6}, {"order": "spins opposed in half of the Co–Co pairs at 5.12 Å, half at 5.58 Å and all at 6.53 Å", "energy_meV_per_magnetic_atom": -8.9}, {"order": "spins opposed in all of the Co–Co pairs at 5.12 Å, none at 5.58 Å and none at 6.53 Å", "energy_meV_per_magnetic_atom": -4.0}, {"order": "parallel spins", "energy_meV_per_magnetic_atom": 0}]}, "structure": {"cell": {"a": 5.578, "c": 6.525}, "sites": [["Na", "2a", 0, 0, 0], ["Na", "2c", 0, 0.5, 0.25], ["Ca", "2b", 0, 0, 0.5], ["Co", "2d", 0, 0.5, 0.75], ["O", "8g", 0.2172, 0.2803, 0.684]], "relaxed_in": "r²SCAN+U (U = 2.3 eV on Co)", "starting_structure": "a calculated one from the Alexandria database"}, "ground_state": {"method": "r²SCAN+U", "program": "dft", "energy_above_hull_meV_per_atom": 95}, "notes_on_the_results": {"notes": ["By their coarse meshes of k-points, the list's energies can be several meV off.", "Spins are opposed in half of the Co–Co pairs at 5.12 Å and in all at 5.58 Å. The spins form (111) layers 1.7 Å apart, two up and two down.", "This is the lowest state found from seven collinear starts. The list's distances and energies, per Co, are from rougher runs with fewer k-points, on the structure relaxed from parallel spins. With the full k-points, and relaxed only where that promised a gain, this state lies 15.6 meV per Co below parallel spins. Relaxing this order promised next to no gain, so its structure is the one to which the parallel start relaxed. The list leaves out further states, from −2.1 up.", "The electrons with a U may settle in several states, and this is the lowest that a search found in this cell."]}}